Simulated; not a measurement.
{"formula": "ScIr2SiB", "space_group": "I4mm", "property": "orbital make-up of the electronic states", "method": {"name": "r²SCAN, with Löwdin's projections of the states", "program": "our DFT code", "known_error": "In our tests on 61 crystals, our DFT code and VASP agreed within 0.05 eV on a centre and 1 point on a share nine times in ten, but another choice of orbitals often changes a share by 10 to 60% of itself, and typically moves a centre by 0.1 eV, or by 0.3 for an early metal's d and 0.7 for a metal's p."}, "notes": ["Our DFT code projects the states on free atoms' orbitals, made orthogonal by Löwdin's method, and our own script averages over energy, so counts and shares are approximate.", "A shell's centre is the mean energy of the middle 80% of its filled states, over all its element's atoms, and its marks are the means around their 10% and 90% points. Its count includes its share of the bonds, so a formally empty shell has one too.", "Energies are from the Fermi level, and states are counted down to −12 eV, or −17 for Sc 3d, Si 3p and B 2p. A shell may have gaps between its marks, so its centre is a mean and needn't be a level. Weight in a distant band can pull a mark far out, and the centre too.", "Densities of states are of both spins, and are converged to about 5%, except beside narrow peaks and in dips. Those at the Fermi level are averaged over about 0.1 eV, so beside a steep edge they take in its tail.", "The rest of the states lies in shells that aren't named, such as most elements' outer s, or in no orbital, as between the atoms. Most metals' empty p shells aren't projected on, so their neighbours' counts and shares take in part of that weight.", "The d shell of Sc is wide enough to take in part of the neighbours' states, so its weight in the filled states and at the Fermi level can be too high.", "These states are calculated without spin–orbit coupling, which would split Ir 5d."], "structure": {"cell": {"a": 3.92, "c": 8.976}, "sites": [["Sc", "2a", 0, 0, 0], ["Ir", "4b", 0, 0.5, 0.2396], ["Si", "2a", 0, 0, 0.3898], ["B", "2a", 0, 0, 0.6257]], "relaxed_in": "r²SCAN", "starting_structure": "a calculated one from the Open Quantum Materials Database"}, "values": {"filled_shells": {"Sc 3d": {"electrons_per_atom": 1.8, "centre_eV": -2.71, "lower_mark_eV": -7.3, "upper_mark_eV": -0.4}, "Ir 5d": {"electrons_per_atom": 8.0, "centre_eV": -3.89, "lower_mark_eV": -6.9, "upper_mark_eV": -1.6}, "Si 3p": {"electrons_per_atom": 2.8, "centre_eV": -4.9, "lower_mark_eV": -8.1, "upper_mark_eV": -1.5}, "B 2p": {"electrons_per_atom": 2.7, "centre_eV": -4.63, "lower_mark_eV": -7.8, "upper_mark_eV": -1.6}}, "states_at_the_fermi_level_per_eV_per_atom": 0.26, "mean_states_per_eV_per_atom_in_ranges_from_the_fermi_level": {"−1.5 to 0 eV": 0.38, "−0.3 to 0 eV": 0.27, "0 to 0.3 eV": 0.25, "0 to 1.5 eV": 0.36}, "shares_at_the_fermi_level_percent": {"Sc 3d": 32, "Ir 5d": 32, "Si 3p": 11, "B 2p": 8, "the rest": 17}, "states_at_the_fermi_level_per_eV_per_atom_of_its_element": {"Sc 3d": 0.41, "Ir 5d": 0.2, "Si 3p": 0.14, "B 2p": 0.097}}, "ground_state": {"method": "r²SCAN", "program": "our DFT code", "energy_above_hull_meV_per_atom": 34, "magnetic_order": "none"}, "notes_on_the_results": {"notes": ["Within 1.5 eV of the Fermi level the density of states, per eV and atom and averaged over about 0.1 eV, is highest (0.57) at −0.80 eV. Within 1.5 eV of the Fermi level it is lowest (0.25) at +0.20 eV."]}, "run_times": {"this_property": ["Our DFT code, r²SCAN single point with density of states (5 atoms, 10×10×10 k-mesh, 18×18×18 k-mesh for the density of states): 50 s on 4 vCPUs (AMD EPYC)."]}}